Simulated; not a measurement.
{"formula": "V2NiGa", "space_group": "P4/mmm", "property": "magnetic ordering temperature, exchange couplings and magnons", "method": {"name": "r²SCAN linear response, with a classical Monte Carlo", "program": "The DFT code and UppASD 6.0.2"}, "notes": ["The spins are turned slightly, with all the electrons free to relax, and the energy is mapped on E = −Σ J e·e over pairs of unit vectors, so a positive J favours parallel spins.", "The Curie–Weiss temperature is much rougher than an ordering temperature, and can have the wrong sign where couplings compete.", "A coupling's neighbours are the number of such pairs that an atom of its first site has, on average.", "The remaining notes are on the crystal's structure and ground state.", "r²SCAN can give a metal moments that are too large, or that the real one lacks, and can choose the wrong order."], "caution": "Some of these results are doubtful; see the notes after them.", "structure": {"cell": {"a": 3.545, "c": 4.069}, "sites": [["V", "2e", 0, 0.5, 0.5], ["Ni", "1a", 0, 0, 0], ["Ga", "1c", 0.5, 0.5, 0]], "relaxed_in": "r²SCAN", "starting_structure": "a calculated one from the Alexandria database"}, "values": {"neel_temperature_K": 330, "mean_field_temperature_K": 585, "curie_weiss_temperature_K": -619, "model_keeps_the_order": true, "magnon_bandwidth_meV": 255, "mean_spins_with_what_they_induce_μB": {"V": 1.38}, "chief_couplings": [{"pair": "V–V", "distance_Å": 2.51, "neighbours": 4, "spins": "opposed", "J_meV": -39.2}, {"pair": "V–V", "distance_Å": 3.54, "neighbours": 2, "spins": "parallel", "J_meV": -10.5}, {"pair": "V–V", "distance_Å": 3.54, "neighbours": 2, "spins": "parallel", "J_meV": -2.3}, {"pair": "V–V", "distance_Å": 4.07, "neighbours": 2, "spins": "opposed", "J_meV": 6.7}, {"pair": "V–V", "distance_Å": 4.78, "neighbours": 8, "spins": "parallel", "J_meV": 4.0}, {"pair": "V–V", "distance_Å": 5.4, "neighbours": 4, "spins": "opposed", "J_meV": 5.5}, {"pair": "V–V", "distance_Å": 5.4, "neighbours": 4, "spins": "opposed", "J_meV": -2.2}, {"pair": "V–V", "distance_Å": 5.6, "neighbours": 8, "spins": "opposed", "J_meV": -1.8}, {"pair": "V–V", "distance_Å": 10.03, "neighbours": 4, "spins": "parallel", "J_meV": -2.4}]}, "ground_state": {"method": "r²SCAN", "program": "dft", "energy_above_hull_meV_per_atom": 12, "magnetic_order": "antiferromagnetic"}, "notes_on_the_results": {"notes": ["The state that began with all its spins parallel has lost its moments, and lies 42 meV per spin above this order in r²SCAN, which is far less than parallel spins do in the model. So its spins don't follow the model, and none of these values can be relied on.", "In this calculation it is a metal.", "All of one atom's couplings add up to: V +151 meV. In such a sum each counts as positive where it favours this order. The model fades them out between 12 and 24 Å, and each sum is of the faded ones, though the chief couplings are given whole. In the model, parallel spins lie 156 meV per spin above this order, with the structure held.", "In the model this order is stable against every small turn, so no spiral, canting or other order lies lower.", "The order's stiffness depends on distant couplings, which fade out of the model between 12 and 24 Å, so the Monte Carlo's figure is rough. Couplings that oppose this order cancel 44% of those that favour it. The Monte Carlo's figure is sensitive to errors in that share.", "The magnons are from linear spin-wave theory without anisotropy, and long waves travel at 33 km/s. But the long waves depend too much on distant couplings for that to be given as a value. The higher magnons would be broadened by the electrons' spin flips.", "The response is on a k-mesh of 1,000 points, with a smearing of 0.1 eV.", "A metal's distant couplings converge slowly. In our test on 142 metals of up to 16 atoms, by the force theorem, a k-mesh 1.5 times as fine, with the couplings faded out by 36 Å, changed the mean-field temperature by a median 1%. It changed those stiffnesses and magnon speeds that we would give as values by a median 3%, and one in ten by over 14%, and it reversed the order's stability against small turns in 9 of the metals.", "The remaining notes are on the crystal's structure and ground state.", "Another structure of this formula, one from Alexandria in space group Immm, lies 11 meV per atom below the crystal."]}, "run_times": {"this_property": ["r²SCAN single point (8 atoms, 144 k-points, spin-polarised, light settings): 10 s on 4 vCPUs (Intel Xeon).", "r²SCAN single point with exchange couplings (8 atoms, 1,000 k-points, spin-polarised): 11 min on 8 vCPUs (Intel Xeon).", "UppASD, classical Heisenberg Monte Carlo temperature scan with the model's ground state and spin waves (4 spins and 4,508 couplings per cell, supercells of some thousands of spins): 12 min on 4 vCPUs (Intel Xeon).", "Together these used 2.2 vCPU-hours."]}}